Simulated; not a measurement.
{"formula": "SmFe3(BO3)4", "space_group": "R32", "property": "orbital make-up of the electronic states", "method": {"name": "r²SCAN+U (U = 2.5 eV on Fe), with Löwdin's projections of the states", "program": "our DFT code", "known_error": "In our tests on eleven compounds of Cr to Ni, VASP's U, which acts on other orbitals than our DFT code's, gave the d states 1 to 9 points more of the valence edge, in one made the lowest empty state another band's, and moved the d states' centre up by up to 0.4 eV and the anion's p down by up to 0.6 in the five where those were compared, while another choice of orbitals often changes a share by 10 to 60% of itself."}, "notes": ["Our DFT code projects the states on free atoms' orbitals, made orthogonal by Löwdin's method, and our own script averages over energy, so counts and shares are approximate.", "A shell's centre is the mean energy of the middle 80% of its filled states, over all its element's atoms, and its marks are the means around their 10% and 90% points. Its count includes its share of the bonds, so a formally empty shell has one too.", "What a shell has below the lowest energy that is counted, as in the 2s bands of N, O and F, is left out, so its count can be short.", "Energies are from the valence-band top, and states are counted down to −12 eV. A shell may have gaps between its marks, so its centre is a mean and needn't be a level. Weight in a distant band can pull a mark far out, and the centre too.", "The U lowers the filled states of the shell that it acts on and raises the empty ones, so these figures depend on its size.", "The shares of the highest filled and the lowest empty state are means over any states that are degenerate with them. Those within 0.3 eV can differ, since a flatter band nearby can outweigh that state.", "The rest of the states lies in shells that aren't named, such as most elements' outer s, or in no orbital, as between the atoms. Most metals' empty p shells aren't projected on, so their neighbours' counts and shares take in part of that weight.", "The d shell of Sm is wide enough to take in part of the neighbours' states, so its weight in the filled states can be too high.", "The remaining notes are on the crystal's structure and ground state.", "Sm is calculated as trivalent, with its 4f electrons held in the core, so their moment and levels are left out. Its PAW file is pslibrary's, regenerated with an added f projector that was set by agreement with VASP.", "Sm's empty 4f level may really lie below the conduction band, and narrow the gap.", "In our tests on oxides, the gap in r²SCAN with a U missed measured ones by 0.5 eV on average, and was about as often too wide as too narrow.", "r²SCAN+U can choose the wrong magnetic order, or give one to a crystal that really has none."], "caution": "The crystal's structure or ground state is in some doubt; see the notes after the results.", "values": {"filled_shells": {"Sm 5d": {"electrons_per_atom": 1.1, "centre_eV": -3.42, "lower_mark_eV": -6.2, "upper_mark_eV": -1.4}, "Fe 3d": {"electrons_per_atom": 5.6, "centre_eV": -5.87, "lower_mark_eV": -7.5, "upper_mark_eV": -2.0}, "B 2p": {"electrons_per_atom": 1.0, "centre_eV": -4.81, "lower_mark_eV": -6.8, "upper_mark_eV": -2.6}, "O 2p": {"electrons_per_atom": 5.0, "centre_eV": -3.18, "lower_mark_eV": -6.7, "upper_mark_eV": -0.8}}, "shares_within_0.3_eV_of_the_valence_band_top_percent": {"O 2p": 87, "Fe 3d": 9, "Sm 5d": 1, "the rest": 2}, "shares_within_0.3_eV_of_the_conduction_band_bottom_percent": {"Fe 3d": 92, "O 2p": 6, "B 2p": 1, "the rest": 1}, "shares_of_the_highest_filled_state_percent": {"O 2p": 88, "Fe 3d": 9, "Sm 5d": 1, "the rest": 2}, "shares_of_the_lowest_empty_state_percent": {"Fe 3d": 92, "O 2p": 4, "B 2p": 2, "Sm 5d": 1, "the rest": 1}}, "structure": {"cell": {"a": 9.59, "c": 7.614}, "sites": [["Sm", "3a", 0, 0, 0], ["Fe", "9d", 0.4509, 0, 0], ["B", "3b", 0, 0, 0.5], ["B", "9e", 0.5517, 0, 0.5], ["O", "9e", 0.1437, 0, 0.5], ["O", "9e", 0.4083, 0, 0.5], ["O", "18f", 0.0241, 0.8119, 0.1835]], "relaxed_in": "r²SCAN+U (U = 2.5 eV on Fe)", "starting_structure": "a measured one from the Crystallography Open Database"}, "ground_state": {"method": "r²SCAN+U", "program": "our DFT code", "energy_above_hull_meV_per_atom": 16, "magnetic_order_without_4f_moments": "antiferromagnetic"}, "notes_on_the_results": {"notes": ["The remaining notes are on the crystal's structure and ground state.", "Learned potentials relaxed some other structures of this formula and put them higher, and DFT didn't calculate them, so one may still be lower."]}, "run_times": {"this_property": ["Our DFT code, r²SCAN+U single point with density of states (40 atoms, 4×4×4 k-mesh, 8×8×8 k-mesh for the density of states, spin-polarised): 2.1 min on 16 vCPUs (AMD EPYC)."]}}